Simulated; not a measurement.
{"formula": "Tc4Si7", "space_group": "P-4c2", "property": "effective masses", "method": {"name": "r²SCAN without spin–orbit coupling or phonons, as the bare bands' conductivity masses, averaged over each edge's carriers at 300 K", "program": "The DFT code and BoltzTraP2 26.3.1", "known_error": "In our tests against HSE06 with spin–orbit coupling, r²SCAN's mean masses were 8% off for the electrons of 12 semiconductors and 13% off for the holes of nine, which were mostly too light."}, "notes": ["A carrier's mass is the harmonic mean over directions.", "The distance to the next band is the least at one k-point, among the states within 0.1 eV of the edge.", "The remaining notes are on the crystal's structure and ground state.", "The crystal lies 13 meV per atom above another structure of this formula, one built by analogy with a form of Re₄Si₇, in space group Cm.", "A real form can lie above another if it is made at high pressure or temperature. DFT can also misrank two forms, as r²SCAN puts rutile above anatase, and hcp Co above bcc.", "In an intermetallic compound, boride, carbide or silicide of a transition metal, the gap in r²SCAN can be too wide as well as too narrow."], "structure": {"cell": {"a": 5.74, "c": 18.032}, "sites": [["Tc", "2a", 0, 0, 0.25], ["Tc", "2c", 0, 0, 0], ["Tc", "4h", 0.5, 0.5, 0.1306], ["Tc", "4i", 0, 0.5, 0.0647], ["Tc", "4i", 0, 0.5, 0.3077], ["Si", "4e", 0.3408, 0.3408, 0.25], ["Si", "8j", 0.1517, 0.1903, 0.3845], ["Si", "8j", 0.1535, 0.3298, 0.6839], ["Si", "8j", 0.2246, 0.3482, 0.959]], "relaxed_in": "r²SCAN", "starting_structure": "a calculated one from the Materials Project"}, "values": {"electron_mass_mₑ": 1.6, "electron_masses_by_direction_mₑ": {"in the ab plane": 1.4, "along c": 2.3}, "electron_density_of_states_mass_mₑ": 3.8, "effective_density_of_conduction_states_at_300_K_per_cm3": 1.8e+20, "conduction_bottom_at": "X", "distance_to_the_next_conduction_band_eV": 0.0, "hole_mass_mₑ": 0.99, "hole_masses_by_direction_mₑ": {"in the ab plane": 0.74, "along c": 3.0}, "hole_density_of_states_mass_mₑ": 1.1, "effective_density_of_valence_states_at_300_K_per_cm3": 2.9e+19, "valence_top_at": "Γ", "distance_to_the_next_valence_band_eV": 0.0}, "ground_state": {"method": "r²SCAN", "program": "dft", "energy_above_hull_meV_per_atom": 13, "magnetic_order": "none"}, "run_times": {"this_property": ["r²SCAN single point with band energies, 6 runs (44 atoms, 16 k-points): from 19 s (bands at 18 k-points) to 4.7 min (bands at 320 k-points) on 16 vCPUs (AMD EPYC), summing to 14 min.", "BoltzTraP2, band interpolation and Boltzmann transport (44 atoms, 18 bands, 513 irreducible k-points): 13 s on 4 vCPUs (AMD EPYC).", "Together these used 3.8 vCPU-hours."]}}